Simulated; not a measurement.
{"formula": "Ba2CaWN4", "space_group": "Fddd", "property": "electric field gradients and quadrupole couplings", "method": {"name": "r²SCAN", "program": "dft", "known_error": "In our tests on 74 crystals, 83 quadrupole couplings of various elements lay typically 10% from the measured ones, and within 25% four times in five, though small ones can be far off."}, "notes": ["The gradients are for atoms at rest. Vzz is the tensor's principal value of largest size. A coupling is the size of eQVzz/h, for the isotope's tabulated quadrupole moment Q (Stone, IAEA, INDC(NDS)-0833, 2021). A site's number counts its element's sites in the structure's order.", "Spin–orbit coupling is left out, which can move the gradients at and beside W. In our tests it moved some heavy elements' by next to nothing, and Bi's in Bi₂Se₃ by over half.", "We haven't compared a gradient at W with measurement, so the known error doesn't cover it.", "The remaining notes are on the crystal's structure and ground state.", "A real form can lie above another if it is made at high pressure or temperature. DFT can also misrank two forms, as r²SCAN puts rutile above anatase, and hcp Co above bcc.", "The gap in r²SCAN is typically 20 to 30% too narrow, by our tests."], "values": {"sites": {"Ba1": {"Vzz_1e21_V_per_m2": 13.1, "asymmetry": 0.24, "isotope": "137Ba", "quadrupole_coupling_size_MHz": 74.8, "highest_NQR_line_MHz": 37.8}, "Ba2": {"Vzz_1e21_V_per_m2": 9.15, "asymmetry": 0.74, "isotope": "137Ba", "quadrupole_coupling_size_MHz": 52.2, "highest_NQR_line_MHz": 28.4}, "Ca": {"Vzz_1e21_V_per_m2": 3.1, "asymmetry": 0.75, "isotope": "43Ca", "quadrupole_coupling_size_MHz": 3.06, "highest_NQR_line_MHz": 0.616}, "W": {"Vzz_1e21_V_per_m2": -5.91, "asymmetry": 0.57}, "N1": {"Vzz_1e21_V_per_m2": -1.8, "asymmetry": 0.38, "Vzz_axis": "at 14° to its shortest bond (to W)", "isotope": "14N", "quadrupole_coupling_size_MHz": 0.889, "highest_NQR_line_MHz": 0.751}, "N2": {"Vzz_1e21_V_per_m2": -3.05, "asymmetry": 0.22, "Vzz_axis": "towards a neighbouring W", "isotope": "14N", "quadrupole_coupling_size_MHz": 1.51, "highest_NQR_line_MHz": 1.21}}}, "structure": {"origin_choice": 2, "cell": {"a": 10.842, "b": 11.998, "c": 17.967}, "sites": [["Ba", "16e", 0.3049, 0.125, 0.125], ["Ba", "16g", 0.125, 0.125, 0.5133], ["Ca", "16g", 0.125, 0.125, 0.2859], ["W", "16f", 0.125, 0.3825, 0.125], ["N", "32h", 0.0147, 0.0261, 0.3828], ["N", "32h", 0.1163, 0.2919, 0.2093]], "relaxed_in": "r²SCAN", "starting_structure": "a measured one from the Crystallography Open Database"}, "ground_state": {"method": "r²SCAN", "program": "dft", "energy_above_hull_meV_per_atom": 12, "magnetic_order": "none"}, "notes_on_the_results": {"notes": ["By Löwdin's projections, N1's p orbital along the axis of Vzz holds 1.39 electrons, and the two across it 1.39 each on average; N2's p orbital along the axis of Vzz holds 1.41 electrons, and the two across it 1.38 each on average. These counts move charge from anions to cations, so they compare only between sites with like neighbours, and to about 0.03 electron. In our tests an imbalance of under 0.2 electron followed the gradient poorly.", "The remaining notes are on the crystal's structure and ground state.", "The crystal lies 12 meV per atom above another structure of this formula, one built by analogy with a form of Ba₂CaMoN₄, in space group Pbca."]}, "run_times": {"this_property": ["r²SCAN single point with electric field gradients (32 atoms, 75 k-points): 11 s on 16 vCPUs (AMD EPYC).", "r²SCAN single point (32 atoms, 75 k-points): 14 s on 16 vCPUs (AMD EPYC).", "Together these used 6.7 vCPU-minutes."]}}